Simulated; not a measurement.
{"formula": "KCoVCl6", "space_group": "C2", "property": "magnetic ground state among collinear orders", "method": {"name": "r²SCAN+U+rVV10 (U = 2.3 eV on Co and 1 eV on V)", "program": "dft", "known_error": "On oxides and halides with a U in our tests, it told rightly whether a magnet has a net moment or is an antiferromagnet in 158 of 184, missed measured ordered moments by 0.3 μB on average, and gave an order to 10 of 11 that really have none. Its competing phases and elements may have used any of our builds. Put on one zero, their energies agreed within 0.13 meV per atom in nine of ten, but about one magnetic run in fifty ended in another state."}, "notes": ["The moments are spins alone, and a site's is that within a sphere whose radius is about 0.4 of its atom's shortest bond.", "A label such as Cl3 counts that element's sites, in the structure's order.", "In our tests on five chlorides and bromides, the gap in r²SCAN with a U was up to 1.5 eV too narrow.", "With a U, an order of the d orbitals can distort a crystal far more than it really does."], "caution": "Some of these results are doubtful; see the notes after them.", "values": {"magnetic_order": "ferrimagnetic", "kind_of_order_is_decided_in_this_method": false, "net_moment_μB_per_formula_unit": 1.0, "magnetisation_T": 0.05, "site_moments_μB": {"Co": 2.67, "V": -1.75, "Cl3": 0.04, "Cl2": 0.05, "Cl1": 0.04}, "list_of_orders": [{"order": "spins opposed in all of the Co–V pairs at 3.61 Å, all at 3.64 Å and all of the Co–Co pairs at 6.78 Å", "energy_meV_per_magnetic_atom": -3.8}, {"order": "the ground state's order (spins opposed in all of the Co–V pairs at 3.61 Å, all at 3.64 Å and none of the Co–Co pairs at 6.78 Å)", "energy_meV_per_magnetic_atom": -3.8}, {"order": "spins opposed in all of the Co–V pairs at 3.61 Å, none at 3.64 Å and all of the Co–Co pairs at 6.78 Å", "energy_meV_per_magnetic_atom": -3.4}, {"order": "parallel spins", "energy_meV_per_magnetic_atom": 0}]}, "structure": {"cell": {"a": 6.27, "b": 10.855, "c": 6.785, "beta": 90.62}, "sites": [["K", "2a", 0, 0, 0], ["Co", "2b", 0, 0.6673, 0.5], ["V", "2b", 0, 0.3324, 0.5], ["Cl", "4c", 0.1222, 0.4975, 0.7073], ["Cl", "4c", 0.1803, 0.1879, 0.7044], ["Cl", "4c", 0.1878, 0.8183, 0.7019]], "relaxed_in": "r²SCAN+U+rVV10 (U = 2.3 eV on Co and 1 eV on V)", "starting_structure": "a calculated one from the Alexandria database"}, "ground_state": {"method": "r²SCAN+U+rVV10", "program": "dft", "energy_above_hull_meV_per_atom": 15}, "notes_on_the_results": {"notes": ["By their coarse meshes of k-points, the list's energies can be several meV off.", "The crystal's relaxation began in space group P312 with 9 atoms in the primitive cell, and didn't keep that symmetry.", "The magnetic order is undecided, since the lowest states are too close to rank with confidence. One of them has opposed spins and no net moment, and the values are for another. Spins are opposed in all of the Co–V pairs at 3.61 Å and in all at 3.63 Å.", "No state is clearly lower than this one, of those found from 13 collinear starts. The list's distances and energies, per Co or V atom, are from rougher runs with fewer k-points, on the structure relaxed from parallel spins. With the two compared states relaxed and with the full k-points, this state lies 3.9 meV per Co or V atom below parallel spins. The gap depends on the order: in r²SCAN+U+rVV10 and on the same k-points, another state, with opposed spins and no net moment, has a gap that is 0.06 eV wider. The list leaves out further states, from −3.4 up.", "The electrons with a U may settle in several states, and this is the lowest that a search found in this cell. The orbitals with a U have less symmetry than the starting structure, and the atoms were free to follow. A run that starts from free atoms' orbitals, with high parallel spins, ends instead in a metal. That lies 145 meV per atom above the lowest state that a search of the orbitals finds, with both on a starting guess that a learned potential had relaxed and DFT hadn't."]}}